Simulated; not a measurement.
{"formula": "RbZnBP2O8", "space_group": "P-1", "property": "Bader charges", "method": {"name": "r²SCAN, with Bader's analysis of the density", "program": "our DFT code", "known_error": "In our tests on over 100 crystals, our DFT code's and VASP's mean charges of an element differed by 0.01 e in the median, and by about 0.3 e at most, in perchlorates, where our DFT code's match a calculation with all the electrons."}, "notes": ["Sites are numbered by element in the order of the structure's list, and are given only where an element's atoms differ by 0.05 e or more.", "A Bader charge is not an oxidation state: in a salt it's usually smaller, and in an alloy it also counts how the atoms share the space.", "Our own script averages the atoms' charges, and gives any maximum of the density on a bond between two like atoms of a non-metal or metalloid to those atoms.", "The remaining notes are on the crystal's structure and ground state.", "The gap in r²SCAN is typically 20 to 30% too narrow, by our tests."], "values": {"mean_charges_e": {"Rb": 0.92, "Zn": 1.4, "B": 2.46, "P": 3.89, "O": -1.57}, "charges_of_unlike_sites_e": {"O1": -1.61, "O2": -1.52, "O3": -1.62, "O4": -1.52, "O5": -1.62, "O6": -1.62, "O7": -1.53, "O8": -1.52}, "mean_basin_volumes_Å3": {"Rb": 27.8, "Zn": 10.5, "B": 1.1, "P": 2.7, "O": 16.2}}, "structure": {"cell": {"a": 7.46, "b": 7.632, "c": 7.855, "alpha": 118.78, "beta": 101.7, "gamma": 103.62}, "sites": [["Rb", "2i", 0.229, 0.3367, 0.0852], ["Zn", "2i", 0.3016, 0.7058, 0.7585], ["B", "2i", 0.2016, 0.9251, 0.4314], ["P", "2i", 0.0499, 0.2211, 0.4158], ["P", "2i", 0.465, 0.8877, 0.2234], ["O", "2i", 0.0519, 0.7515, 0.4225], ["O", "2i", 0.0935, 0.818, 0.7797], ["O", "2i", 0.095, 0.0127, 0.3353], ["O", "2i", 0.2379, 0.4206, 0.5201], ["O", "2i", 0.3036, 0.8139, 0.3005], ["O", "2i", 0.3356, 0.0967, 0.6467], ["O", "2i", 0.4118, 0.6993, 0.0009], ["O", "2i", 0.4808, 0.1006, 0.2484]], "relaxed_in": "r²SCAN", "starting_structure": "a measured one from the Crystallography Open Database"}, "ground_state": {"method": "r²SCAN", "program": "our DFT code", "energy_above_hull_meV_per_atom": 0, "magnetic_order": "none"}, "run_times": {"this_property": ["Our DFT code, r²SCAN single point with Bader charges (26 atoms, 5×5×5 k-mesh): 24 s on 16 vCPUs (AMD EPYC)."]}}